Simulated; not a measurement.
{"formula": "Rb2PbNb2O7", "space_group": "Imm2", "property": "spin–orbit splittings at the band edges", "method": {"name": "r²SCAN with spin–orbit coupling", "program": "dft", "known_error": "In our tests on 11 semiconductors with no atom heavier than tellurium, r²SCAN's split-off energies were typically 5% under the measured ones (in Carrier and Wei, arXiv:cond-mat/0403409), while its gaps are usually too narrow, and its spin splittings have had only one test against measurement (Sakano et al., arXiv:1205.3005)."}, "notes": ["The bands, and so the gap, were made self-consistent with spin–orbit coupling, with no atom moved.", "Coordinates of k are in the reciprocal axes of the conventional cell.", "The remaining notes are on the crystal's structure and ground state.", "In a wide-gap oxide of Ti, V, Nb, Ta, Mo or W, the gap in r²SCAN is typically 0 to 15% below the measured edge of absorption, by our tests."], "structure": {"cell": {"a": 3.994, "b": 22.369, "c": 4.177}, "sites": [["Rb", "4d", 0, 0.1915, 0], ["Pb", "2a", 0, 0, 0.08], ["Nb", "4d", 0, 0.4055, 0.0221], ["O", "2b", 0, 0.5, 0.9311], ["O", "4d", 0, 0.0861, 0.4599], ["O", "4d", 0, 0.3239, 0.9789], ["O", "4d", 0, 0.4104, 0.4656]], "relaxed_in": "r²SCAN", "starting_structure": "a guess, made by putting other elements into another crystal's structure, and relaxing or resizing it with learned potentials"}, "values": {"r²SCAN_gap_without_the_coupling_eV": 3.05, "r²SCAN_gap_with_the_coupling_eV": 3.02, "valence_top_at": "near k = (0, 0.17, 0.5)", "conduction_bottom_at": "near k = (0.07, 0.96, 0)", "valence_spin_splitting_meV": 0, "valence_spin_splitting_coefficient_α_eV_Å": 0.08, "conduction_spin_splitting_meV": 30, "conduction_spin_splitting_coefficient_α_eV_Å": 0.14}, "ground_state": {"method": "r²SCAN", "program": "dft", "energy_above_hull_meV_per_atom": 0, "magnetic_order": "none"}, "notes_on_the_results": {"notes": ["Without the coupling, neither edge is a threefold level that lies clear of the other bands, so no split-off energy is given.", "Spins at the valence edge: the band's two branches lie within 1 meV of each other. Near the zone-boundary point k = (0, 0.5, 0.5) they part by 2αk, with a linear coefficient α of 0.08 eV Å along [1 0 0] and next to nothing across it. The spins keep mostly to one axis, along [0 3 −1]. Their component along it makes up 100% of their squared length, with each direction of k weighted by its splitting squared. Rashba's pattern makes up 50% of the spins' squared length, with the same weights.", "Spins at the conduction edge: the band's two branches lie 30 meV apart. The edge lies 0.110 Å⁻¹ from the zone-boundary point k = (0, 1, 0), where time reversal makes them meet, and 12 meV lower than the band there. Near that point they part by 2αk, with a linear coefficient α of 0.14 eV Å along [1 0 0] and next to nothing across it. The spins keep mostly to one axis, along [0 1 0]. Their component along it makes up 99% of their squared length, with each direction of k weighted by its splitting squared. Rashba's pattern makes up 42% of the spins' squared length, with the same weights.", "The remaining notes are on the crystal's structure and ground state.", "The crystal's relaxation began in space group Cm with 12 atoms in the primitive cell, and ended within 0.03 Å of the higher symmetry of space group Imm2."]}, "run_times": {"this_property": ["r²SCAN+SOC single point with band energies (12 atoms, 60 k-points, with a search for the band edges over many further k-points): 28 s on 16 vCPUs (Intel Xeon)."]}}